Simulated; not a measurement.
{"formula": "VMn2Fe", "space_group": "F-43m", "property": "orbital make-up of the electronic states", "method": {"name": "r²SCAN, with Löwdin's projections of the states", "program": "our DFT code", "known_error": "In our tests on 61 crystals, our DFT code and VASP agreed within 0.05 eV on a centre and 1 point on a share nine times in ten, but another choice of orbitals often changes a share by 10 to 60% of itself, and typically moves a centre by 0.1 eV, or by 0.3 for an early metal's d and 0.7 for a metal's p."}, "notes": ["Our DFT code projects the states on free atoms' orbitals, made orthogonal by Löwdin's method, and our own script averages over energy, so counts and shares are approximate.", "A shell's centre is the mean energy of the middle 80% of its filled states, over all its element's atoms, and its marks are the means around their 10% and 90% points. Its count includes its share of the bonds, so a formally empty shell has one too.", "Energies are from the Fermi level, and states are counted down to −12 eV, or −17 for V 3d. A shell may have gaps between its marks, so its centre is a mean and needn't be a level. Weight in a distant band can pull a mark far out, and the centre too.", "Densities of states are of both spins, and are converged to about 5%, except beside narrow peaks and in dips. Those at the Fermi level are averaged over about 0.1 eV, so beside a steep edge they take in its tail.", "The rest of the states lies in shells that aren't named, such as most elements' outer s, or in no orbital, as between the atoms. Most metals' empty p shells aren't projected on, so their neighbours' counts and shares take in part of that weight.", "The remaining notes are on the crystal's structure and ground state.", "r²SCAN puts the magnetic metals Cr, Fe and Co too low in energy beside many of their compounds, so one that has been made can seem unstable, most of all where that element is among its competing phases.", "r²SCAN can give a metal moments that are too large, or that the real one lacks, and can choose the wrong order.", "r²SCAN's large moments on Mn made several metals' volumes over 5% too large in our tests."], "values": {"filled_shells": {"V 3d": {"electrons_per_atom": 3.9, "centre_eV": -2.17, "lower_mark_eV": -3.8, "upper_mark_eV": -1.0}, "Mn 3d": {"electrons_per_atom": 5.7, "centre_eV": -2.6, "lower_mark_eV": -4.3, "upper_mark_eV": -1.0}, "Fe 3d": {"electrons_per_atom": 6.7, "centre_eV": -2.77, "lower_mark_eV": -4.3, "upper_mark_eV": -0.9}}, "states_at_the_fermi_level_per_eV_per_atom": 0.97, "mean_states_per_eV_per_atom_in_ranges_from_the_fermi_level": {"−1.5 to 0 eV": 0.86, "−0.3 to 0 eV": 0.95, "0 to 0.3 eV": 0.89, "0 to 1.5 eV": 0.88}, "shares_at_the_fermi_level_percent": {"Mn 3d": 42, "Fe 3d": 28, "V 3d": 14, "the rest": 16}, "states_at_the_fermi_level_per_eV_per_atom_of_its_element": {"V 3d": 0.54, "Mn 3d": 0.82, "Fe 3d": 1.07}}, "structure": {"cell": {"a": 6.035}, "sites": [["V", "4a", 0, 0, 0], ["Mn", "4b", 0.5, 0.5, 0.5], ["Mn", "4c", 0.25, 0.25, 0.25], ["Fe", "4d", 0.75, 0.75, 0.75]], "relaxed_in": "r²SCAN", "starting_structure": "a calculated one from the Open Quantum Materials Database"}, "ground_state": {"method": "r²SCAN", "program": "our DFT code", "energy_above_hull_meV_per_atom": 121, "magnetic_order": "ferrimagnetic"}, "notes_on_the_results": {"notes": ["Within 1.5 eV of the Fermi level the density of states, per eV and atom and averaged over about 0.1 eV, is highest (2.20) at the lower end of that range. Within 1.5 eV of the Fermi level it is lowest (0.32) at −0.50 eV."]}, "run_times": {"this_property": ["Our DFT code, r²SCAN single point with density of states (4 atoms, 10×10×10 k-mesh, 19×19×19 k-mesh for the density of states, spin-polarised): 43 s on 4 vCPUs (AMD EPYC)."]}}